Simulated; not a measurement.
{"formula": "Cs", "space_group": "Im-3m", "property": "relaxed structure and ground state", "method": {"name": "BEEF-vdW", "program": "VASP 6.6.1", "in_general": "The crystal is relaxed with density functional theory in VASP, a plane-wave PAW code, using BEEF-vdW, a nonlocal van der Waals functional that was trained on molecules, solids and surfaces, with spin. DFT starts from a learned potential's guess (PET-MAD or PET-OMat) where that lies near the starting structure, and from the starting structure too where the guess goes far. A few collinear magnetic orders are tried wherever a moment survives, and the relaxation keeps the starting symmetry unless such an order lowers it. All this is at 0 K, for perfectly ordered crystals, without zero-point energy, spin–orbit coupling or a Hubbard U. VASP gives the energies, forces and stresses, and our own optimiser moves the atoms and the cell, with the stress corrected for the finite cutoff."}, "structure": {"cell": {"a": 6.261}, "sites": [["Cs", "2a", 0, 0, 0]], "relaxed_in": "BEEF-vdW", "starting_structure": "a measured one from the Crystallography Open Database", "before_relaxation": {"space_group": "Im-3m", "cell": {"a": 6.067}, "sites": [["Cs", "2a", 0, 0, 0]]}}, "values": {"volume_Å3_per_atom": 122.71, "density_g_per_cm3": 1.8, "formation_energy_eV_per_atom": 0.0, "band_gap_eV": 0.0, "magnetic_order": "none"}, "measured": ["Measured at 78 K: a = 6.067 Å (Barrett, Acta Crystallographica, 1956; COD 9011011). The relaxed volume is 9.9% larger."], "notes_on_the_results": {"notes": ["Relaxed Cs: space group Im-3m, 1 atom in the primitive cell, 122.71 Å³ per atom, 1.80 g/cm³", "Neighbours: Cs has 8 Cs at 5.42 Å [cube].", "Formation energy: 0.000 eV per atom, from bcc Cs (space group Im-3m).", "Magnetism: no moments survive from a start with parallel spins.", "Band gap (BEEF-vdW): none, so it is a metal. The density of states at the Fermi level, averaged over about 0.1 eV, is 1.36 per eV per atom."]}, "run_times": {"this_calculation": ["VASP, BEEF-vdW single point (1 atom, 32 k-points, spin-polarised, light settings): 20 s on 16 vCPUs (AMD EPYC).", "The learned potential PET-OMat, finite-difference Hessian to precondition DFT's relaxation, 2 runs (1 atom): 7 to 10 s each on 4 vCPUs (AMD EPYC).", "VASP, BEEF-vdW relaxation, 2 runs (1 atom): 61 s (10×10×10 k-mesh, 3 steps) and 1.7 min (8×8×8 k-mesh, 5 steps) on 16 vCPUs.", "VASP, BEEF-vdW single point with band energies (1 atom, 8×8×8 k-mesh, bands at 50 k-points): 29 s on 16 vCPUs (Intel Xeon).", "Together these used 58 vCPU-minutes."]}}